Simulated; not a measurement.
{"formula": "Tl2Ba3SrCu2HgO10", "space_group": "I4mm", "property": "relaxed structure and formation energy", "method": {"name": "r²SCAN", "program": "dft", "known_error": "On oxides and halides in our tests, it missed measured formation enthalpies by 0.07 eV per atom and volumes by 1% on average. Its competing phases and elements may have used any of our builds. Put on one zero, their energies agreed within 0.13 meV per atom in nine of ten, but about one magnetic run in fifty ended in another state."}, "notes": ["A learned potential took the relaxation's first steps, and DFT finished it. No distortion of lower symmetry was looked for, except any that an order of spins or orbitals brings, so the crystal may be unstable against one.", "The values with spin–orbit coupling rest on a further run, with no atom moved and the spins started along c. All the others leave it out.", "The hull is built from a list of measured and predicted phases of these elements, in the same method. Most of those were relaxed by a learned potential and then loosely by DFT, which in a few left the potential's cell as it was.", "In our tests the cohesive energies of 22 transition metals missed by 0.4 eV per atom on average, and a compound carries its elements' errors in proportion.", "Without spin–orbit coupling, which lowers free atoms of Tl, Pb, Bi and Po, the cohesive energy is too high.", "A label such as Tl1 counts that element's sites, in the structure's order.", "Our list of phases has no other structure of this formula, so none was compared.", "The relaxed crystal is itself among the listed phases, one from the Materials Project.", "r²SCAN binds monovalent Cu in oxides too weakly against divalent Cu and the metal, by about 0.1 eV for each Cu atom in our test against measurement. So it makes Cu₂O unstable against CuO and Cu, though the real one is stable.", "Without a U, r²SCAN can turn an insulating oxide or halide with moments into a metal.", "r²SCAN can give a metal moments that are too large, or that the real one lacks, and can choose the wrong order."], "caution": "Some of these results are doubtful; see the notes after them.", "values": {"formation_energy_eV_per_atom": -1.701, "energy_above_hull_meV_per_atom": 9, "cohesive_energy_eV_per_atom": 4.27, "band_gap_eV": 0.0, "states_at_fermi_level_per_eV_per_atom": 0.06, "unenhanced_sommerfeld_coefficient_mJ_per_K2_per_mol_of_atoms": 0.15, "density_g_per_cm3": 7.38, "volume_Å3_per_atom": 16.52, "magnetic_order": "antiferromagnetic", "kind_of_order_is_decided_in_this_method": true, "net_moment_μB_per_formula_unit": 0.0, "formation_energy_with_spin_orbit_eV_per_atom": -1.697, "band_gap_with_spin_orbit_eV": 0.0, "states_at_fermi_level_with_spin_orbit_per_eV_per_atom": 0.06, "dimensions_of_bonding": 3, "is_polar": true, "nearest_neighbours_Å": {"Cu–O": 1.93, "Hg–O": 1.97, "Tl–O": 2.0, "Sr–O": 2.56, "Ba–O": 2.7}, "neighbours": {"Tl1 and Tl2": "6 O (2 at 2.00 to 2.05 and 4 at 2.73 Å, the nearest two 180° apart)", "Ba1": "9 O (4 at 2.72, 4 at 2.86 and 1 at 3.05 Å)", "Ba2 and Ba3": "8 O at 2.70 to 2.89 Å", "Sr": "9 O (4 at 2.56, 4 at 2.82 and 1 at 2.93 Å)", "Cu1": "5 O (4 at 1.93 and 1 at 2.77 Å) [CuO₄ square; 1 more O at 2.89 Å]", "Cu2": "5 O (4 at 1.93 and 1 at 2.38 Å) [CuO₅ square pyramid]", "Hg": "2 O at 1.97 and 1.98 Å (180° apart)", "O1": "1 Tl at 2.00 Å, 1 Cu at 2.77 Å and 4 Ba at 2.86 Å", "O2 and O3": "1 Hg at 1.97 to 1.98 Å and 4 Ba at 2.89 Å", "O4": "1 Tl at 2.01 Å, 1 Cu at 2.38 Å (Tl–O–Cu 180°) and 4 Sr at 2.82 Å", "O5": "5 Tl (1 at 2.05 and 4 at 2.73 Å) and 1 Ba at 3.05 Å", "O6": "5 Tl (1 at 2.05 and 4 at 2.73 Å) and 1 Sr at 2.93 Å", "O7": "2 Cu at 1.93 Å (179° apart) and 4 Ba (2 at 2.70 and 2 at 2.72 Å)", "O8": "2 Cu at 1.93 Å (177° apart), 2 Sr at 2.56 Å and 2 Ba at 2.72 Å"}, "shortest_distances_of_other_pairs_Å": {"Sr–Cu": 3.18, "Ba–Cu": 3.32, "Tl–Tl": 3.53, "Ba–Sr": 3.61, "Ba–Ba": 3.82, "Sr–Sr": 3.85, "Cu–Cu": 3.85, "Hg–Hg": 3.85, "Tl–Sr": 3.86, "Tl–Ba": 3.95}, "lowest_mixture_of_other_formulas": [{"formula": "Ba2CuHgO4", "space_group": "P4/mmm", "share_of_atoms": 0.421, "formation_energy_eV_per_atom": -1.827, "structure_is_from": "the Materials Project"}, {"formula": "Tl2BaO4", "space_group": "Pnma", "share_of_atoms": 0.205, "formation_energy_eV_per_atom": -1.443, "structure_is_from": "the Materials Project"}, {"formula": "Ba2Cu3O6", "space_group": "P2/m", "share_of_atoms": 0.129, "formation_energy_eV_per_atom": -1.609, "structure_is_from": "Alexandria"}, {"formula": "Tl2SrO4", "space_group": "Pnma", "share_of_atoms": 0.123, "formation_energy_eV_per_atom": -1.486, "structure_is_from": "the Materials Project"}, {"formula": "Sr2CuO3", "space_group": "Immm", "share_of_atoms": 0.105, "formation_energy_eV_per_atom": -2.317, "structure_is_from": "the Materials Project"}, {"formula": "Tl2O", "space_group": "R-3m", "share_of_atoms": 0.018, "formation_energy_eV_per_atom": -0.664, "structure_is_from": "the Materials Project"}], "energy_above_that_mixture_meV_per_atom": 9}, "structure": {"cell": {"a": 3.851, "c": 42.349}, "sites": [["Tl", "2a", 0, 0, 0], ["Tl", "2a", 0, 0, 0.447], ["Ba", "2a", 0, 0, 0.5676], ["Ba", "2a", 0, 0, 0.6577], ["Ba", "2a", 0, 0, 0.7971], ["Sr", "2a", 0, 0, 0.8823], ["Cu", "2a", 0, 0, 0.1126], ["Cu", "2a", 0, 0, 0.3436], ["Hg", "2a", 0, 0, 0.2274], ["O", "2a", 0, 0, 0.0472], ["O", "2a", 0, 0, 0.1808], ["O", "2a", 0, 0, 0.2741], ["O", "2a", 0, 0, 0.3997], ["O", "2a", 0, 0, 0.4955], ["O", "2a", 0, 0, 0.9515], ["O", "4b", 0, 0.5, 0.113], ["O", "4b", 0, 0.5, 0.3424]], "relaxed_in": "r²SCAN", "before_relaxation": {"source": "a calculated one from the Materials Project", "space_group": "I4mm", "cell": {"a": 3.901, "c": 42.979}, "sites": [["Tl", "2a", 0, 0, 0], ["Tl", "2a", 0, 0, 0.4465], ["Ba", "2a", 0, 0, 0.5657], ["Ba", "2a", 0, 0, 0.6556], ["Ba", "2a", 0, 0, 0.7939], ["Sr", "2a", 0, 0, 0.8797], ["Cu", "2a", 0, 0, 0.1101], ["Cu", "2a", 0, 0, 0.3403], ["Hg", "2a", 0, 0, 0.2244], ["O", "2a", 0, 0, 0.0475], ["O", "2a", 0, 0, 0.1776], ["O", "2a", 0, 0, 0.2713], ["O", "2a", 0, 0, 0.3988], ["O", "2a", 0, 0, 0.4954], ["O", "2a", 0, 0, 0.9515], ["O", "4b", 0, 0.5, 0.1113], ["O", "4b", 0, 0.5, 0.3393]]}}, "notes_on_the_results": {"notes": ["The states at the Fermi level are averaged over about 0.1 eV. Its bands overlap so little that this average may be what gives it most of them, so they and the Sommerfeld coefficient are only rough.", "Through its 6 O, Tl1 shares edges with 8 Tl and 4 Ba, and corners with 4 Tl (Tl–O–Tl 172°), 1 Sr and 1 Cu. Through its 6 O, Tl2 shares edges with 8 Tl and 4 Sr, and corners with 4 Tl (Tl–O–Tl 172°), 1 Ba and 1 Cu. Through its 9 O, Ba1 shares faces with 5 Ba and 4 Cu, edges with 4 Tl, and corners with 1 Tl and 8 Ba. Through its 8 O, Ba2 shares faces with 5 Ba, edges with 4 Cu, and corners with 8 Ba. Through its 8 O, Ba3 shares faces with 4 Ba and 1 Sr, edges with 4 Cu, and corners with 4 Ba and 4 Sr. Through its 9 O, Sr shares faces with 1 Ba, 4 Sr and 4 Cu, edges with 4 Tl, and corners with 1 Tl, 4 Ba and 4 Sr. Through its 5 O, Cu1 shares faces with 4 Ba, edges with 4 Ba, and corners with 1 Tl and 4 Cu (Cu–O–Cu 179°). Through its 5 O, Cu2 shares faces with 4 Sr, edges with 4 Ba, and corners with 1 Tl and 4 Cu (Cu–O–Cu 177°). That count leaves out Hg.", "The formation energy is relative to hcp Tl, bcc Ba, fcc Sr (ferromagnetic in r²SCAN, unlike the real metal; the moments lower that metal by about 8 meV per Sr atom), fcc Cu, solid Hg and O₂ molecules.", "It has no gap, as the valence and conduction bands overlap, by at least 0.10 eV.", "With spin–orbit coupling it has no gap, as the valence and conduction bands overlap by at least 0.09 eV. Without it there is none, as they overlap by at least 0.10 eV. The two overlaps come from different k-points, so a change in them needn't all be the coupling's."]}, "run_times": {"relaxation_and_ground_state": ["The learned potential PET-MAD, first guess at the structure, which DFT may not use (19 atoms): 12 s on 4 vCPUs (AMD EPYC).", "r²SCAN single point, 7 runs (19 atoms): from 29 s (81 k-points, light settings) to 75 s (49 k-points, spin-polarised) on 4 vCPUs (Intel Xeon), summing to 6.0 min.", "r²SCAN single point, 13 runs: from 15 s (38 atoms, 64 k-points, spin-polarised, light settings) to 7.7 min (76 atoms, 50 k-points, spin-polarised, light settings) on 16 vCPUs, summing to 28 min.", "r²SCAN relaxation, 7 runs: from 20 s (19 atoms, 121 k-points, spin-polarised, 5 steps) to 4.0 min (38 atoms, 77 k-points, spin-polarised, 5 steps) on 16 vCPUs, summing to 7.7 min.", "r²SCAN relaxation (38 atoms, 77 k-points, spin-polarised, 8 steps): 33 min on 32 vCPUs (Intel Xeon).", "r²SCAN single point, 2 runs (38 atoms, 160 k-points, spin-polarised): 15 to 16 min each on 16 vCPUs (Intel Xeon).", "r²SCAN single point with band energies, 3 runs (38 atoms, 160 k-points, spin-polarised): from 56 s (bands at 19 k-points) to 8.3 min (bands at 87 k-points) on 16 vCPUs, summing to 14 min.", "r²SCAN single point with density of states (38 atoms, 42 k-points, 336-point k-mesh for the density of states, spin-polarised): 5.2 min on 16 vCPUs (Intel Xeon).", "r²SCAN+SOC single point with density of states (38 atoms, 42 k-points, 336-point k-mesh for the density of states): 8.0 min on 16 vCPUs (Intel Xeon).", "r²SCAN+SOC single point with band energies (38 atoms, 42 k-points, bands at 11 k-points): 3.2 min on 16 vCPUs (Intel Xeon).", "Together these used 44 vCPU-hours."]}}